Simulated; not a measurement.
{"formula": "Ca3Pt9B2As", "space_group": "P-3m1", "property": "orbital make-up of the electronic states", "method": {"name": "r²SCAN, with Löwdin's projections of the states", "program": "our DFT code", "known_error": "In our tests on 61 crystals, our DFT code and VASP agreed within 0.05 eV on a centre and 1 point on a share nine times in ten, but another choice of orbitals often changes a share by 10 to 60% of itself, and typically moves a centre by 0.1 eV, or by 0.3 for an early metal's d and 0.7 for a metal's p."}, "notes": ["Our DFT code projects the states on free atoms' orbitals, made orthogonal by Löwdin's method, and our own script averages over energy, so counts and shares are approximate.", "A shell's centre is the mean energy of the middle 80% of its filled states, over all its element's atoms, and its marks are the means around their 10% and 90% points. Its count includes its share of the bonds, so a formally empty shell has one too.", "Energies are from the Fermi level, and states are counted down to −12 eV, or −17 for B 2p, As 4s and As 4p. A shell may have gaps between its marks, so its centre is a mean and needn't be a level. Weight in a distant band can pull a mark far out, and the centre too.", "Densities of states are of both spins, and are converged to about 5%, except beside narrow peaks and in dips. Those at the Fermi level are averaged over about 0.1 eV, so beside a steep edge they take in its tail.", "The rest of the states lies in shells that aren't named, such as most elements' outer s, or in no orbital, as between the atoms. Most metals' empty p shells aren't projected on, so their neighbours' counts and shares take in part of that weight.", "The empty d shell of Ca is projected on for the shares, and not for the counts.", "The d shell of Ca is wide enough to take in part of the neighbours' states, so its weight at the Fermi level can be too high.", "These states are calculated without spin–orbit coupling, which would split Pt 5d."], "values": {"filled_shells": {"Pt 5d": {"electrons_per_atom": 9.1, "centre_eV": -3.4, "lower_mark_eV": -5.8, "upper_mark_eV": -1.5}, "B 2p": {"electrons_per_atom": 2.7, "centre_eV": -5.28, "lower_mark_eV": -7.6, "upper_mark_eV": -1.1}, "As 4s": {"electrons_per_atom": 1.6, "centre_eV": -12.72, "lower_mark_eV": -13.4, "upper_mark_eV": -6.3}, "As 4p": {"electrons_per_atom": 3.7, "centre_eV": -5.11, "lower_mark_eV": -7.8, "upper_mark_eV": -1.5}}, "states_at_the_fermi_level_per_eV_per_atom": 0.26, "mean_states_per_eV_per_atom_in_ranges_from_the_fermi_level": {"−1.5 to 0 eV": 0.46, "−0.3 to 0 eV": 0.25, "0 to 0.3 eV": 0.26, "0 to 1.5 eV": 0.33}, "shares_at_the_fermi_level_percent": {"Pt 5d": 43, "Ca 3d": 12, "B 2p": 11, "As 4p": 8, "the rest": 26}, "states_at_the_fermi_level_per_eV_per_atom_of_its_element": {"Ca 3d": 0.15, "Pt 5d": 0.19, "B 2p": 0.2, "As 4s": 0.016, "As 4p": 0.29}}, "structure": {"cell": {"a": 5.752, "c": 8.937}, "sites": [["Ca", "1a", 0, 0, 0], ["Ca", "2d", "1/3", "2/3", 0.3908], ["Pt", "3e", 0.5, 0, 0], ["Pt", "6i", 0.1628, 0.8372, 0.7143], ["B", "2d", "1/3", "2/3", 0.849], ["As", "1b", 0, 0, 0.5]], "relaxed_in": "r²SCAN", "starting_structure": "a calculated one from the Alexandria database"}, "ground_state": {"method": "r²SCAN", "program": "our DFT code", "energy_above_hull_meV_per_atom": 99, "magnetic_order": "none"}, "notes_on_the_results": {"notes": ["Within 1.5 eV of the Fermi level the density of states, per eV and atom and averaged over about 0.1 eV, is highest (0.83) at −1.45 eV. Within 1.5 eV of the Fermi level it is lowest (0.24) at −0.15 eV."]}, "run_times": {"this_property": ["Our DFT code, r²SCAN single point with density of states, 2 runs (15 atoms, 196 k-points, 1,352-point k-mesh for the density of states): 41 to 51 s each on 16 vCPUs (Intel Xeon).", "Of these, the runs added for the analysis of the shells (methods run: r²SCAN) used 11 vCPU-minutes.", "Of these, the runs added for the analysis of the Fermi level (methods run: r²SCAN) used 14 vCPU-minutes.", "A calculation may also rest on runs that weren't added for it."]}}